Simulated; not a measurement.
{"formula": "NaLi3(NH2)4", "space_group": "I-4", "property": "Seebeck coefficient against doping and temperature", "of": {"carriers": "holes"}, "method": {"name": "Boltzmann equation at a constant relaxation time, on HSE06's bands with spin–orbit coupling, as our own script fitted them to its levels and r²SCAN's", "program": "The DFT code and BoltzTraP2 26.3.1", "known_error": "In our only tests with gaps over 1 eV in r²SCAN, on three oxides and TiCoSb, whose gaps reach 2.2 eV, it fell short of all 14 measured coefficients, typically by a third."}, "notes": ["BoltzTraP2 interpolated the bands from 216 k-points that symmetry leaves distinct, and misses further points near the edges by about 1 meV.", "Each mass is that of one parabolic band with as many holes and the same conductivity or Seebeck coefficient.", "While one sign of carrier conducts, the coefficient depends on how the relaxation time changes with energy, and not on its length. The second set of values has scattering in proportion to the density of states, which in doped crystals missed measurements by more, nearly always falling short, and sometimes had the wrong sign.", "Doping only moves the Fermi level in the static crystal's bands, which is crude at 10²¹ per cm³. Phonon drag and polarons are left out, and whether the crystal can be so doped or so heated isn't calculated.", "The remaining notes are on the crystal's structure and ground state.", "The gap in r²SCAN is typically 20 to 30% too narrow, by our tests."], "caution": "Some of these results are doubtful; see the notes after them.", "values": {"net_doping_per_cm3": [1e+18, 1e+19, 1e+20, 1e+21], "seebeck_coefficient_microvolt_per_K": {"300 K": [809, 611, 413, 219], "600 K": [862, 664, 466, 266], "900 K": [881, 682, 484, 284]}, "seebeck_coefficient_with_scattering_by_density_of_states_microvolt_per_K": {"300 K": [774, 576, 379, 194], "600 K": [856, 657, 459, 263], "900 K": [888, 689, 491, 293]}, "seebeck_coefficient_by_axis_microvolt_per_K": {"a": {"300 K": [809, 611, 413, 219], "600 K": [862, 664, 465, 266], "900 K": [880, 682, 483, 283]}, "c": {"300 K": [781, 582, 385, 200], "600 K": [892, 696, 498, 305], "900 K": [971, 773, 575, 379]}}, "conductivity_over_relaxation_time_1e18_per_ohm_m_s": {"300 K": [0.0057, 0.057, 0.57, 5.7], "600 K": [0.0055, 0.055, 0.55, 5.5], "900 K": [0.005, 0.05, 0.5, 4.9]}, "conductivity_over_relaxation_time_by_axis_1e18_per_ohm_m_s": {"a": {"300 K": [0.0085, 0.085, 0.85, 8.6], "600 K": [0.0082, 0.082, 0.82, 8.1], "900 K": [0.0074, 0.074, 0.74, 7.3]}, "c": {"300 K": [0.00011, 0.001, 0.01, 0.095], "600 K": [0.0001, 0.001, 0.01, 0.1], "900 K": [0.00012, 0.0012, 0.012, 0.12]}}, "fermi_level_below_the_valence_band_top_eV": {"300 K": [-0.18, -0.12, -0.06, 0.01], "600 K": [-0.41, -0.29, -0.17, -0.04], "900 K": [-0.65, -0.47, -0.29, -0.11]}, "conductivity_mass_in_electron_masses": {"300 K": [5.0, 5.0, 5.0, 4.9], "600 K": [5.1, 5.1, 5.1, 5.2], "900 K": [5.7, 5.7, 5.7, 5.7]}, "seebeck_mass_in_electron_masses": {"300 K": [12, 12, 12, 11], "600 K": [8.7, 8.7, 8.7, 8.4], "900 K": [6.7, 6.7, 6.7, 6.4]}, "highest_power_factor_over_relaxation_time_1e10_W_per_m_K2_s": {"300 K": 27, "600 K": 39, "900 K": 40}, "doping_at_that_power_factor_per_cm3": {"300 K": 1e+21, "600 K": 1e+21, "900 K": 1e+21}, "seebeck_coefficient_at_that_power_factor_microvolt_per_K": {"300 K": 219, "600 K": 266, "900 K": 284}, "gap_of_these_bands_eV": 4.17}, "structure": {"cell": {"a": 4.993, "c": 11.474}, "sites": [["Na", "2a", 0, 0, 0], ["Li", "2c", 0, 0.5, 0.25], ["Li", "4e", 0, 0, 0.2386], ["N", "8g", 0.2322, 0.2584, 0.3519], ["H", "8g", 0.0771, 0.6767, 0.6383], ["H", "8g", 0.0958, 0.2566, 0.4184]], "relaxed_in": "r²SCAN", "starting_structure": "a calculated one from the Materials Project"}, "ground_state": {"method": "r²SCAN", "program": "dft", "energy_above_hull_meV_per_atom": 0, "magnetic_order": "none"}, "notes_on_the_results": {"notes": ["The bands are r²SCAN's, corrected by a fit to HSE06's own levels at 56 k-points. Near the edges the fit misses a point that is left out of it by about 1 meV, on average.", "The bands have a gap of 4.17 eV, against a gap of 3.21 eV in r²SCAN with spin–orbit coupling.", "Within 0.3 eV of their top, the valence bands have maxima at the zone-boundary point k = (0.5, 0.5, 0) (one valley), at the zone-boundary point k = (0.5, 0.5, 0.5) (one valley, 0.04 eV lower) and at the zone-boundary point k = (0, 0, 1) (one valley, 0.13 eV lower). Here k is in the reciprocal axes of the conventional cell. Valleys with a barrier of under 15 meV between them count as one.", "The values without an axis are for grains of all orientations side by side. It can conduct under 5% as well along c as it does at best, so the coefficient there is of little use.", "The highest power factor is sought among the dopings of 10¹⁷ to 10²¹ per cm³ that give the coefficient the carriers' own sign, and leave the Fermi level within 0.5 eV of the gap. At 300, 600 and 900 K it is still rising at one of those limits."]}, "run_times": {"this_property": ["r²SCAN+SOC single point with band energies, 4 runs (16 atoms, 75 k-points): from 7 s (bands at 8 k-points) to 20 s (bands at 191 k-points) on 16 vCPUs (AMD EPYC), summing to 43 s.", "Gaussian-process model of a hybrid's correction to the bands, 3 runs: 2 s each on 4 vCPUs (AMD EPYC), summing to 6 s.", "HSE06+SOC single point with band energies, 2 runs (16 atoms, 32 k-points, light settings): 37 s (bands at 20 k-points) and 52 s (bands at 28 k-points) on 16 vCPUs (AMD EPYC).", "BoltzTraP2, band interpolation and Boltzmann transport (16 atoms, 10 bands, 216 irreducible k-points): 6 s on 4 vCPUs (AMD EPYC).", "BoltzTraP2, band interpolation and search for valleys (16 atoms, 10 bands, 216 irreducible k-points): 3 s on 4 vCPUs (Intel Xeon).", "Together these used 36 vCPU-minutes."]}}